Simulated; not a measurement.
{"formula": "La2ThRe2N6", "space_group": "I4/mmm", "property": "electric field gradients and quadrupole couplings", "method": {"name": "r²SCAN", "program": "dft", "known_error": "In our tests on 74 crystals, 83 quadrupole couplings of various elements lay typically 10% from the measured ones, and within 25% four times in five, though small ones can be far off."}, "notes": ["The gradients are for atoms at rest. Vzz is the tensor's principal value of largest size. A coupling is the size of eQVzz/h, for the isotope's tabulated quadrupole moment Q (Stone, IAEA, INDC(NDS)-0833, 2021). A site's number counts its element's sites in the structure's order. The gradients are calculated with harder PAW data than usual, which can change the gradients at elements other than Re by about a tenth.", "Spin–orbit coupling is left out, which can move the gradients at and beside Th and Re. In our tests it moved some heavy elements' by next to nothing, and Bi's in Bi₂Se₃ by over half."], "caution": "Some of these results are doubtful; see the notes after them.", "values": {"sites": {"La": {"Vzz_1e21_V_per_m2": -6.03, "asymmetry": 0.0, "isotope": "139La", "quadrupole_coupling_size_MHz": 30.0, "highest_NQR_line_MHz": 6.43}, "Th": {"Vzz_1e21_V_per_m2": 10.8, "asymmetry": 0.0, "isotope": "229Th", "quadrupole_coupling_size_MHz": 814, "highest_NQR_line_MHz": 244}, "Re": {"Vzz_1e21_V_per_m2": 32.5, "asymmetry": 0.0, "Vzz_axis": "along c (towards a neighbouring N)", "isotope": "187Re", "quadrupole_coupling_size_MHz": 1523, "highest_NQR_line_MHz": 457}, "N1": {"Vzz_1e21_V_per_m2": 3.12, "asymmetry": 0.0, "isotope": "14N", "quadrupole_coupling_size_MHz": 1.54, "highest_NQR_line_MHz": 1.16}, "N2": {"Vzz_1e21_V_per_m2": 3.48, "asymmetry": 0.34, "isotope": "14N", "quadrupole_coupling_size_MHz": 1.72, "highest_NQR_line_MHz": 1.44}}}, "structure": {"cell": {"a": 3.937, "c": 19.857}, "sites": [["La", "4e", 0, 0, 0.1861], ["Th", "2a", 0, 0, 0], ["Re", "4e", 0, 0, 0.4123], ["N", "4e", 0, 0, 0.3046], ["N", "8g", 0, 0.5, 0.0839]], "relaxed_in": "r²SCAN", "starting_structure": "a calculated one, made by putting other elements into a structure from the Materials Project or the Crystallography Open Database and relaxing it with the learned potential PET-OMat"}, "ground_state": {"method": "r²SCAN", "program": "dft", "energy_above_hull_meV_per_atom": 46, "magnetic_order": "none"}, "notes_on_the_results": {"notes": ["By Löwdin's projections, Re's d orbitals hold 5.35 electrons, and dxy + dx²−y² − (dxz + dyz)/2 − dz² is −0.38, with z along the axis of Vzz. These counts move charge from anions to cations, so they compare only between sites with like neighbours, and to about 0.03 electron. A positive imbalance makes Vzz more positive, but uneven p orbitals, which aren't counted, often outweigh it.", "At La, Th, N1 and N2, a coarser mesh of k-points may change the gradient by up to a quarter, or by 0.04 × 10²¹ V/m² where it is small."]}, "run_times": {"this_property": ["r²SCAN single point with electric field gradients (11 atoms, 1,600 k-points, 800 eV cutoff): 56 s on 16 vCPUs (Intel Xeon).", "r²SCAN single point with electric field gradients (11 atoms, 675 k-points, 800 eV cutoff): 67 s on 4 vCPUs (Intel Xeon).", "r²SCAN single point (11 atoms, 675 k-points): 34 s on 4 vCPUs (Intel Xeon).", "Together these used 22 vCPU-minutes."]}}